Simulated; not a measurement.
{"formula": "CaWO4", "space_group": "P2/c", "property": "lattice thermal conductivity", "of": {"temperature_K": 300}, "method": {"name": "the phonons' Boltzmann equation with three-phonon, four-phonon and isotope scattering, and wave-like tunnelling between branches, on forces from r²SCAN", "program": "The DFT code, phono3py 4.13 and FourPhonon 1.3, with our own scripts for the force constants", "known_error": "In our test of r²SCAN near 300 K on 44 crystals that are bonded in three dimensions, it lay typically 13% above single crystals' measured values and 50% above polycrystals', and one in ten was off by a factor of 2."}, "notes": ["The crystal is taken as perfectly ordered, and any mixing of its elements on one kind of site, as in a solid solution, would usually lower the conductivity, and greatly if their masses differ widely.", "The conductivity is a mean over directions, for the perfect lattice as it is at 0 K, whether or not that survives to this temperature.", "The force constants were fitted to the forces in 118 randomly displaced supercells, with Born charges found by perturbation theory with r²SCAN.", "The strongest bonds set the cubic forces' share, which says little of a loosely held atom.", "The carriers' medians are weighted by the heat that each mode carries, and that of the free path needn't be the product of the other two. These medians follow whichever modes still carry the heat, so more scattering can raise them.", "The carriers' speed along a direction is only its part that way, and the figures that name no direction are of the mean.", "Branches are counted from the lowest at each wavevector.", "The phonons' mesh has 729 wavevectors, and a listed mode's share of the heat is that of all its equivalent wavevectors together. The modes nearest Γ also stand for the longer waves that the mesh misses, so their shares, and those of the lowest frequencies, depend on the mesh.", "Tunnelling between branches is in the conductivity, and is left out of the shares of the heat and of the medians.", "An element's sites are numbered in the order in which the structure lists them.", "Wavevectors q are in the reciprocal axes of the conventional cell.", "The values leave out spin–orbit coupling.", "The remaining notes are on the crystal's structure and ground state.", "In a wide-gap oxide of Ti, V, Nb, Ta, Mo or W, the gap in r²SCAN is typically 0 to 15% below the measured edge of absorption, by our tests."], "caution": "The crystal's structure or ground state is in some doubt; see the notes after the results.", "values": {"conductivity_W_per_m_K": 3.1, "conductivity_by_axis_W_per_m_K": {"a": 3.1, "b": 2.0, "c": 4.3}, "isotopically_pure_conductivity_W_per_m_K": 3.1, "conductivity_in_100_nm_grains_W_per_m_K": 2.7, "conductivity_by_axis_within_one_100_nm_grain_W_per_m_K": {"a": 2.7, "b": 1.7, "c": 3.6}, "frequency_below_which_heat_is_carried_in_100_nm_grains_cm-1": {"50%": 75, "90%": 350}, "percent_of_heat_by_the_lowest_three_branches_in_100_nm_grains": 58, "lattice_thermal_diffusivity_mm2_per_s": 1.3, "isochoric_heat_capacity_MJ_per_m3_K": 2.43, "heat_carriers": {"median_free_path_nm": 7.5, "median_speed_km_per_s": 2.6, "median_lifetime_ps": 3.1, "percent_of_heat_capacity_that_carries_half_the_heat": 2.4}, "heat_carriers_along_the_best_direction": {"median_speed_km_per_s": 2.2, "median_lifetime_ps": 2.9, "percent_of_heat_capacity_that_carries_half_the_heat": 1.5}, "heat_carriers_along_the_worst_direction": {"median_speed_km_per_s": 1.8, "median_lifetime_ps": 3.9, "percent_of_heat_capacity_that_carries_half_the_heat": 0.83}, "frequency_below_which_heat_is_carried_cm-1": {"50%": 64, "90%": 318}, "percent_of_heat_by_frequency_cm-1": {"0 to 100": 68, "100 to 200": 13, "200 to 300": 9, "300 to 400": 4, "400 to 500": 1, "500 to 600": 0, "600 to 700": 2, "over 700": 3}, "percent_of_heat_by_branch": {"1": 19, "2": 23, "3": 22, "4": 5, "5": 2, "6": 2, "7 to 36": 26}, "modes_that_carry_the_most_heat": [{"branch": 3, "at": "q = (0, 0, 1/9)", "equivalent_wavevectors": 2, "frequency_cm-1": 43, "speed_km_per_s": 5.9, "lifetime_ps": 18, "percent_of_heat": 3.3}, {"branch": 3, "at": "q = (1/9, 0, 0)", "equivalent_wavevectors": 2, "frequency_cm-1": 38, "speed_km_per_s": 5.0, "lifetime_ps": 19, "percent_of_heat": 2.5}, {"branch": 3, "at": "q = (0, 1/9, 0)", "equivalent_wavevectors": 2, "frequency_cm-1": 27, "speed_km_per_s": 4.1, "lifetime_ps": 23, "percent_of_heat": 1.8}, {"branch": 2, "at": "q = (0, 1/9, 1/9)", "equivalent_wavevectors": 4, "frequency_cm-1": 31, "speed_km_per_s": 3.7, "lifetime_ps": 15, "percent_of_heat": 1.7}, {"branch": 3, "at": "q = (0, 1/9, 1/9)", "equivalent_wavevectors": 4, "frequency_cm-1": 50, "speed_km_per_s": 5.1, "lifetime_ps": 7.5, "percent_of_heat": 1.6}, {"branch": 3, "at": "q = (1/9, 1/9, 0)", "equivalent_wavevectors": 4, "frequency_cm-1": 43, "speed_km_per_s": 4.8, "lifetime_ps": 7.8, "percent_of_heat": 1.5}, {"branch": 2, "at": "q = (1/9, 1/9, 0)", "equivalent_wavevectors": 4, "frequency_cm-1": 31, "speed_km_per_s": 3.0, "lifetime_ps": 20, "percent_of_heat": 1.5}, {"branch": 2, "at": "q = (0, 0, 1/9)", "equivalent_wavevectors": 2, "frequency_cm-1": 21, "speed_km_per_s": 3.0, "lifetime_ps": 30, "percent_of_heat": 1.4}], "heat_capacity_weighted_anharmonic_linewidth_percent_of_frequency": 3.2, "cubic_forces_at_classical_thermal_displacements_percent_of_harmonic": 14, "four_phonon_percent_of_heat_carrying_phonons_scattering": 12, "tunnelling_percent_of_conductivity": 11}, "measured": ["Measured on CaWO4 (I41/a): thermal conductivity 4.6 W/(m K) (single crystal)."], "structure": {"cell": {"a": 5.161, "b": 5.713, "c": 5.189, "beta": 94.28}, "sites": [["Ca", "2e", 0, 0.2209, 0.25], ["W", "2f", 0.5, 0.6844, 0.25], ["O", "4g", 0.2647, 0.1157, 0.6121], ["O", "4g", 0.2901, 0.4169, 0.0164]], "relaxed_in": "r²SCAN", "starting_structure": "a guess, made by putting other elements into another crystal's structure, and relaxing or resizing it with learned potentials"}, "ground_state": {"method": "r²SCAN", "program": "dft", "energy_above_hull_meV_per_atom": 33, "magnetic_order": "none"}, "notes_on_the_results": {"notes": ["The conductivity would be 13% higher without four-phonon scattering, and 1% lower in the relaxation-time approximation.", "Our own correction for the longest sound waves, which phono3py's mesh samples poorly, gives 10% of the conductivity.", "The grains' walls are taken to scatter every phonon. The conductivity in grains includes 0.36 W/(m K) of tunnelling, which was calculated again with the walls' scattering added to the modes' widths. The values by axis within one grain include tunnelling.", "Tunnelling isn't calculated again for the mean values without four-phonon scattering and with one isotope of each element, but is held at 0.36 W/(m K).", "By the fitted force constants, the lowest optical mode at Γ is 84 cm⁻¹, moving the atoms mostly along a, with 85% of its kinetic energy on W; and the lowest mode of the waves that double the cell, at q = (0, 1/2, 0), is 34 cm⁻¹, with 67% of its kinetic energy on W, 18% on Ca and 14% on O (12% on O1). Under 40 cm⁻¹ the fit can be off by tens of cm⁻¹, and can hide a weak instability. A mode can be low because its atoms are heavy, so these shares needn't show which atom is held most loosely.", "A separate calculation of its harmonic spectrum, by frozen waves, found no imaginary mode at its own wavevectors.", "The remaining notes are on the crystal's structure and ground state.", "The crystal lies 33 meV per atom above another structure of this formula, a measured one (COD 9009627) in space group I4_1/a."]}, "run_times": {"this_property": ["Drawing of randomly displaced supercells: 2 s on 4 vCPUs (AMD EPYC).", "r²SCAN single point, 80 runs: from 11 s (36 atoms, 6 k-points) to 33 s (48 atoms, 9 k-points) on 4 vCPUs (AMD EPYC), summing to 26 min.", "r²SCAN single point, 42 runs: from 7 s (60 atoms, 6 k-points) to 27 s (60 atoms, 12 k-points) on 16 vCPUs, summing to 7.5 min.", "r²SCAN DFPT permittivity and Born charges with their ground state (12 atoms, 60 k-points, further k-points of its own for the field's response): 10 s on 16 vCPUs (AMD EPYC).", "phono3py and FourPhonon, phonon Boltzmann transport with three-phonon scattering and randomly sampled four-phonon processes, after a fit of force constants to given forces (12 atoms, 729 three-phonon q-points): 5.9 min on 16 vCPUs (AMD EPYC).", "Together these used 5.4 vCPU-hours."]}}